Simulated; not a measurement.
{"formula": "BaMg2Sb2", "space_group": "P-3m1", "property": "point defect", "of": {"defect": "Li on Mg's site"}, "method": {"name": "HSE06 supercell at one k-point, with the atoms held where r²SCAN+rVV10 left them after a search in PBEsol, and corrected for its size", "program": "VASP 6.6.1, with our DFT code for the band gap and the permittivities, and pydefect 0.10.1 for the correction"}, "notes": ["Charges from +1 to −1 were calculated, in a supercell of 50 atoms whose images lie 11.6 Å apart. There, at one mean-value k-point, away from Γ, VASP relaxed eight defect structures with PBEsol, and then, with r²SCAN+rVV10, the best at each charge that the defect held. A relaxation stops, often at its first step in the second functional, once it is predicted to gain under 4 meV more in the first or 8 meV in the second, and that gain is counted. One that runs out of steps may have up to 50 meV left. The size correction (after Kumagai and Oba) uses a static permittivity of 13.7 to 15.5 by axis.", "Only the nearest neighbours are listed, so longer bonds may be left out.", "A shallow level's depth isn't the hybrid's own, since the model takes its mass and permittivity from the study in r²SCAN.", "The remaining notes are on the crystal's structure and ground state.", "Without spin–orbit coupling, a narrow gap in r²SCAN+rVV10 of a compound of Sb, Te, Hg or Tl can be too wide as well as too narrow.", "With spin–orbit coupling a gap in r²SCAN+rVV10 is usually too narrow, so it needn't be nearer the real one than the gap without."], "caution": "Some of these results are doubtful; see the notes after them.", "structure": {"cell": {"a": 4.773, "c": 8.145}, "sites": [["Ba", "1a", 0, 0, 0], ["Mg", "2d", "1/3", "2/3", 0.3764], ["Sb", "2d", "1/3", "2/3", 0.7316]], "relaxed_in": "r²SCAN+rVV10", "starting_structure": "a measured one from the Crystallography Open Database"}, "values": {"host_band_gap_eV": 1.36, "stable_charges": [0, -1], "transition_levels": [{"charges": "0/-1", "above_valence_band_eV": 0.03, "below_conduction_band_eV": 1.33, "kind": "shallow acceptor"}]}, "ground_state": {"method": "r²SCAN+rVV10", "program": "our DFT code", "energy_above_hull_meV_per_atom": 0, "magnetic_order": "none"}, "notes_on_the_results": {"notes": ["VASP then ran HSE06 on two of the defect's structures and on the perfect cell, with the atoms held. Those are the states that were stable in r²SCAN or might become so, and the hybrid hasn't tested any other charge. The valence-band top is the perfect cell's highest level, moved by r²SCAN's step from its k-point to the true top, and the gap of 1.4 eV is HSE06's by our DFT code. These values leave out spin–orbit coupling, which narrows the ground state's gap by 0.21 eV.", "As the Fermi level rises through the gap, the defect's charge goes from 0 to −1. (0/−1) is shallow: no deeper state of its hole was found, and a hydrogen-like model with a calculated band mass of 0.44 free-electron masses binds it by roughly 0.029 eV. No positive state was found to be stable in the gap.", "Counting from the valence-band top, the study from r²SCAN+rVV10's energies, in the same gap, has (0/−1) shallow, about 0.029 eV from the valence-band top by a hydrogen-like model.", "At a charge of −1, it has 4 Sb at 2.89 to 2.92 Å and 3 Mg at 3.34 Å, where Mg had 4 Sb at 2.89 Å and 3 Mg at 3.41 Å.", "In HSE06 some of the charge is in a band at a charge of 0, so that state is left out.", "These further numbers aren't settled. A state at a charge of 0 isn't counted, since some of the charge is in a band. If it is counted, then by HSE06's own states, at 0 and −1, (0/−1) lies 0.04 eV above the valence-band top. The energy of so spread a hole depends on the cell. At its one k-point, the perfect crystal's highest filled level lies 0.22 eV below the valence-band top, and the hole gains up to 0.08 eV by exchange with itself.", "The remaining notes are on the crystal's structure and ground state.", "Learned potentials relaxed some other structures of this formula and put them higher, and DFT didn't calculate them, so one may still be lower."], "on_the_method": {"known_error": "Only two deep acceptors' levels were checked, which were 0.06 and 0.13 eV deeper than measured."}}, "run_times": {"this_property": ["Our DFT code, r²SCAN single point, 2 runs (5 atoms): 6 s (75 k-points) and 9 s (288 k-points) on 4 vCPUs.", "Our DFT code, r²SCAN single point with band energies, 3 runs (5 atoms, 75 k-points): from 7 s (bands at 18 k-points) to 12 s (bands at 68 k-points) on 4 vCPUs (AMD EPYC), summing to 30 s.", "Our DFT code, HSE06 single point with band energies (5 atoms, 144 k-points, bands at 2 k-points): 50 s on 16 vCPUs (AMD EPYC).", "Our DFT code, r²SCAN single point with band energies (5 atoms, 144 k-points, bands at 4 k-points): 7 s on 4 vCPUs (AMD EPYC).", "Our DFT code, r²SCAN DFPT Γ-point phonons, permittivity and Born charges with their ground state (5 atoms, 144 k-points, 405-point k-mesh for the density and further k-points of its own for the field's response): 33 s on 16 vCPUs (AMD EPYC).", "pydefect, finite-size charge corrections, 8 runs: 2 s each on 4 vCPUs, summing to 16 s.", "Its runs, timed or not, include those on the perfect crystal, and the semilocal search for the defect's structures."]}}